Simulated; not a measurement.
{"material": "amorphous As₃₈Se₆₂", "family": "selector and phase-change alloys", "design": {"base": "Se", "second": "As", "second_percent": 38, "third": null, "third_percent": 0, "fourth": null, "fourth_percent": 0}, "nominal_atomic_percent": {"As": 38.0, "Se": 62.0}, "method": "One cell of this glass, which learned potentials quenched from the melt and DFT then relaxed. One cell's values scatter about the glass's. The melts were cooled under a load, which was chosen to bring six trial glasses near their measured densities. So fast a quench leaves more disorder than a real glass has, and the composition may really crystallise or unmix. VASP then calculated the cells in r²SCAN+rVV10 at one k-point, without spin. A learned potential proposes how the ions follow a strain or a field, and directions in which it slides are pinned. That can leave one cell's modulus a fifth too high. The moduli are Voigt's averages, an upper bound. Neighbours are counted within 0.4 Å of the sum of their covalent radii but not across four-membered rings, and their means are over the atoms. The mean bond length averages each kind of bond's median. The formation energy is from the elements' crystals and molecules, with no correction. The electrons' responses are plain r²SCAN's. The spectrum is of independent electrons on a finer mesh, with the empty bands raised by HSE06's shift. Tauc's line is fitted where α is 100,000 to 400,000 per cm. The index is at 1550 nm, from that spectrum alone. The index leaves out the defects' absorption, below the Tauc gap or under 0.25 eV in r²SCAN. A nearly gapless cell's index can be a fifth from the others'.", "check_against_measurements": {"summary": "Against measurements on chalcogenide films and glasses, this method's mean error, and its root-mean-square error in a change, were: density 3% low and 4% (32 cases, and 1 with no value); Young's modulus 14% low and 20% (32 cases); index 7% high and 11% (18 cases); dielectric constant κ 4% high and 24% (8 cases, and 2 with no value); Tauc gap 22% low and 29% (27 cases). Over amorphous materials of all sorts, they were 1% high and 2% for 50 bond lengths, and 1% high and 13% for 53 coordination numbers. Between like materials the Tauc gap did no better than predicting no change. There were too few cases to judge dielectric constant κ. No formation energy or thermal conductivity was compared.", "properties": {"density": {"bar": "met", "least_change_taken_as_resolved": "10%"}, "Young's modulus": {"bar": "missed, with an error in a change of 20%, against a bar of 13% and 44% for predicting no change", "least_change_taken_as_resolved": "22%"}, "refractive index": {"bar": "missed, with an error in a change of 11%, against a bar of 3.5% and 22% for predicting no change", "least_change_taken_as_resolved": "13%"}, "mean bond length": {"bar": "missed, with an error in a change of 2.7% among films, against a bar of 2% and 22% for predicting no change", "least_change_taken_as_resolved": "4%"}, "mean coordination number": {"bar": "missed, with an error in a change of 13% (15% among films), against a bar of 10% and 69% for predicting no change", "least_change_taken_as_resolved": "17%"}}, "failed": {"Tauc gap, between like materials": "an error in a change of 29%, against a bar of 9% and 24% for predicting no change"}}, "atoms_in_the_cell": {"As": 38, "Se": 62}, "density_g_per_cm3": 4.403, "youngs_modulus_gpa": 11.818, "mean_coordination": 2.38, "mean_bond_length_angstrom": 2.424, "formation_energy_ev_per_atom": -0.029, "static_dielectric_constant": 11.419, "refractive_index": 2.837, "tauc_gap_ev": 1.604, "bulk_modulus_gpa": 12.442, "shear_modulus_gpa": 4.404, "electronic_dielectric_constant": 7.639, "hse06_gap_between_levels_at_gamma_ev": 1.72, "failures": [], "structure_from_the_learned_potential": {"cubic_cell_side_angstrom": 14.283, "positions_angstrom": {"As": [[13.487, 13.621, 2.842], [0.313, 10.02, 0.769], [5.314, 2.168, 3.442], [12.405, 10.693, 5.575], [1.414, 10.461, 5.861], [7.098, 13.783, 8.996], [6.069, 11.798, 7.892], [9.691, 0.755, 11.516], [11.8, 6.873, 2.481], [6.481, 5.79, 6.702], [9.395, 11.241, 12.584], [7.402, 12.768, 4.848], [8.738, 7.363, 0.82], [3.966, 8.02, 6.373], [1.451, 7.483, 3.359], [12.716, 0.141, 12.563], [13.132, 7.072, 12.444], [6.898, 13.333, 12.35], [8.165, 9.161, 10.181], [13.583, 12.93, 8.221], [6.442, 6.572, 12.482], [11.196, 4.834, 5.652], [9.94, 7.403, 6.305], [6.502, 13.321, 1.247], [2.576, 0.298, 0.775], [1.489, 9.975, 10.649], [11.594, 4.177, 14.038], [11.851, 0.338, 5.735], [8.846, 2.48, 4.713], [2.275, 12.637, 12.524], [7.275, 3.777, 9.721], [3.353, 4.432, 6.347], [3.379, 8.334, 14.092], [13.031, 2.216, 11.217], [7.706, 9.611, 3.322], [11.362, 5.927, 9.346], [4.598, 5.5, 2.938], [1.325, 1.989, 2.058]], "Se": [[4.873, 3.571, 9.318], [9.521, 6.074, 2.745], [1.813, 0.622, 11.714], [4.584, 5.024, 12.598], [0.199, 11.536, 11.992], [4.416, 0.032, 2.39], [10.922, 8.13, 8.344], [8.942, 11.068, 1.789], [7.572, 7.936, 6.5], [11.412, 10.168, 13.383], [14.245, 9.414, 3.067], [3.566, 8.484, 4.0], [11.454, 12.087, 7.333], [13.711, 3.675, 13.021], [6.612, 8.224, 1.725], [3.326, 1.669, 13.22], [2.694, 10.424, 0.749], [9.512, 0.738, 6.269], [3.859, 0.066, 6.94], [3.049, 9.918, 7.545], [9.497, 12.547, 3.542], [2.106, 8.07, 12.021], [9.544, 11.155, 10.192], [6.014, 9.965, 9.411], [12.981, 4.985, 1.554], [12.246, 9.09, 11.45], [10.65, 2.269, 3.103], [2.684, 4.472, 4.026], [2.318, 6.458, 7.169], [13.586, 6.361, 10.155], [8.124, 11.39, 6.689], [2.458, 1.387, 8.252], [7.716, 5.4, 14.154], [8.218, 4.321, 7.541], [7.747, 9.453, 12.57], [10.716, 2.819, 10.854], [13.843, 9.337, 6.933], [1.148, 0.392, 3.873], [10.544, 9.293, 4.918], [6.067, 0.903, 7.3], [10.938, 6.197, 12.855], [12.361, 2.588, 4.663], [3.858, 5.394, 10.396], [13.426, 1.205, 1.272], [7.554, 6.057, 10.397], [1.461, 3.033, 6.879], [0.831, 12.757, 6.33], [14.026, 12.369, 0.812], [11.389, 13.5, 10.729], [6.513, 4.877, 4.401], [3.336, 11.538, 10.668], [5.47, 0.033, 10.71], [13.031, 0.952, 7.722], [5.397, 12.084, 13.807], [5.016, 3.542, 1.52], [12.541, 4.677, 7.612], [7.571, 1.411, 2.969], [7.114, 0.813, 13.984], [1.943, 6.801, 1.08], [10.641, 0.591, 13.719], [12.753, 6.338, 4.661], [5.927, 11.187, 3.709]]}}, "structure_relaxed_by_dft": {"cubic_cell_side_angstrom": 14.294, "positions_angstrom": {"As": [[13.773, 13.651, 3.139], [0.509, 10.099, 0.837], [5.291, 2.178, 3.488], [12.325, 10.595, 5.499], [1.51, 10.615, 5.633], [7.029, 14.058, 8.822], [5.989, 11.908, 8.045], [10.066, 0.686, 11.621], [11.69, 6.851, 2.574], [6.045, 5.644, 6.576], [9.57, 10.878, 12.626], [7.243, 12.603, 4.919], [8.7, 7.334, 0.781], [3.531, 7.733, 6.394], [1.287, 7.332, 3.297], [13.057, 0.232, 12.86], [13.425, 6.998, 12.609], [7.105, 13.245, 12.073], [8.498, 9.574, 9.668], [13.57, 12.827, 8.184], [6.17, 6.871, 12.448], [10.602, 5.595, 5.934], [9.747, 7.769, 7.014], [6.478, 13.139, 1.041], [2.606, 0.179, 0.491], [1.425, 10.061, 10.648], [11.845, 4.188, 14.267], [11.84, 0.359, 5.674], [8.795, 2.354, 4.719], [2.701, 12.786, 12.103], [7.135, 4.236, 9.774], [2.812, 4.54, 6.367], [3.497, 8.375, 14.246], [13.312, 2.315, 11.455], [7.648, 9.439, 3.393], [11.473, 6.17, 9.589], [4.417, 5.339, 2.866], [1.439, 1.903, 1.905]], "Se": [[4.755, 3.617, 9.359], [9.433, 5.906, 2.608], [2.008, 0.76, 11.537], [4.456, 5.136, 12.621], [0.533, 11.681, 12.166], [4.373, 14.08, 2.094], [11.637, 8.258, 8.429], [8.972, 10.937, 1.966], [6.81, 7.673, 5.88], [11.72, 10.248, 13.528], [14.166, 9.312, 3.019], [3.439, 8.236, 3.995], [11.467, 11.944, 7.315], [14.002, 3.717, 13.329], [6.582, 8.168, 1.66], [3.432, 1.77, 13.15], [2.907, 10.429, 0.99], [9.436, 0.53, 6.192], [3.736, 0.21, 6.942], [3.117, 9.909, 7.323], [9.396, 12.453, 3.722], [2.438, 8.28, 12.018], [10.041, 11.342, 10.296], [6.31, 10.601, 10.05], [13.077, 5.0, 1.884], [12.651, 9.117, 11.684], [10.677, 2.297, 3.204], [2.513, 4.247, 3.957], [1.466, 6.491, 6.796], [13.766, 6.157, 10.352], [7.93, 11.181, 6.793], [2.303, 1.53, 8.265], [7.637, 5.541, 13.835], [7.989, 4.448, 7.541], [8.784, 8.699, 11.902], [10.999, 2.892, 11.159], [14.036, 9.39, 6.733], [1.463, 0.494, 3.886], [10.396, 9.214, 5.17], [5.893, 1.178, 7.207], [11.202, 6.219, 13.106], [12.259, 2.604, 4.897], [3.603, 5.34, 10.436], [13.439, 1.195, 1.548], [6.919, 6.585, 10.14], [1.078, 2.941, 6.843], [0.831, 12.849, 6.289], [14.208, 12.427, 1.045], [11.899, 13.56, 10.938], [6.289, 4.5, 4.272], [3.071, 11.731, 9.962], [5.558, 0.174, 10.684], [12.877, 0.819, 7.79], [5.739, 11.804, 13.47], [4.931, 3.394, 1.447], [11.827, 4.62, 7.728], [7.47, 1.215, 3.047], [7.305, 0.573, 13.873], [1.872, 6.832, 0.995], [10.883, 0.504, 13.873], [12.557, 6.409, 4.804], [5.86, 11.06, 3.706]]}}, "run_times": ["melt and quench on a learned NEP in LAMMPS, and an anneal on PET-MAD-S 1.6, 6 runs (100 atoms): 657 to 1,009 s each on 4 vCPUs (AMD EPYC, Intel Xeon).", "r²SCAN+rVV10 relaxation in VASP, 6 runs (100 atoms): 292 to 2,862 s each on 16 vCPUs (AMD EPYC, Intel Xeon).", "r²SCAN response to a field in VASP, 3 runs (100 atoms): 1,009 to 1,067 s each on 16 vCPUs (Intel Xeon).", "r²SCAN+rVV10 force constants in VASP, 3 runs (100 atoms): 443 to 638 s each on 16 vCPUs (AMD EPYC, Intel Xeon).", "r²SCAN+rVV10 elastic constants in VASP, 6 runs (100 atoms): 639 to 935 s each on 16 vCPUs (AMD EPYC, Intel Xeon).", "HSE06 levels in VASP, 4 runs (100 atoms): 150 to 204 s each on 16 vCPUs (Intel Xeon).", "r²SCAN optical spectrum in VASP, 4 runs (100 atoms): 371 to 1,327 s each on 16 vCPUs (AMD EPYC, Intel Xeon).", "r²SCAN response to a field in VASP, with no result: 55 s on 16 vCPUs (Intel Xeon)."]}